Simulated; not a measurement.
{"formula": "LiAc2HS3", "space_group": "Immm", "property": "Bader charges", "method": {"name": "r²SCAN, with Bader's analysis of the density", "program": "our DFT code", "known_error": "In our tests on over 100 crystals, our DFT code's and VASP's mean charges of an element differed by 0.01 e in the median, and by about 0.3 e at most, in perchlorates, where our DFT code's match a calculation with all the electrons."}, "notes": ["Sites are numbered by element in the order of the structure's list, and are given only where an element's atoms differ by 0.05 e or more.", "A Bader charge is not an oxidation state: in a salt it's usually smaller, and in an alloy it also counts how the atoms share the space.", "Our own script averages the atoms' charges, and gives any maximum of the density on a bond between two like atoms of a non-metal or metalloid to those atoms.", "The values leave out spin–orbit coupling.", "The remaining notes are on the crystal's structure and ground state.", "The gap in r²SCAN is typically 20 to 30% too narrow, by our tests."], "values": {"mean_charges_e": {"Li": 0.88, "Ac": 2.08, "H": -0.71, "S": -1.44}, "charges_of_unlike_sites_e": {"S1": -1.48, "S2": -1.42}, "mean_basin_volumes_Å3": {"Li": 3.2, "Ac": 24.0, "H": 12.4, "S": 28.9}}, "structure": {"cell": {"a": 4.222, "b": 4.504, "c": 15.808}, "sites": [["Li", "2a", 0, 0, 0], ["Ac", "4i", 0, 0, 0.3668], ["H", "2b", 0, 0.5, 0.5], ["S", "2d", 0.5, 0, 0.5], ["S", "4i", 0, 0, 0.175]], "relaxed_in": "r²SCAN", "starting_structure": "a calculated one, made by putting other elements into a structure from the Materials Project or the Crystallography Open Database and relaxing it with the learned potential PET-OMat"}, "ground_state": {"method": "r²SCAN", "program": "our DFT code", "energy_above_hull_meV_per_atom": 50, "magnetic_order": "none"}, "run_times": {"this_property": ["Our DFT code, r²SCAN single point with Bader charges (7 atoms, 243 k-points): 20 s on 4 vCPUs (Intel Xeon)."]}}